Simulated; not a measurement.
{"series": "RuCl2(CO)3* → RuCl2(CO)2* + CO* on Ru(0001)", "what_changes": "the layer that covers the face", "about": "These values are gathered from the members' own records, and the series may have further members that aren't given here. A pair of members is compared in the methods that have both. The methods disagree on it if two put it in opposite orders, each by more than any stated margin, and it's otherwise too close to tell if one is within that margin. Signs are counted likewise. A percentage is null where the mean size is within the margin. Agreement between methods doesn't show that they're right.", "quantities": [{"quantity": "the top above the free molecule, in eV", "methods_and_checks": ["Plane-wave PAW DFT. rev-vdW-DF2 made the structures and vibrations, from starts that learned potentials proposed, and r²SCAN+rVV10, optB88-vdW and RPBE are single points on those structures. optB88-vdW is close kin to rev-vdW-DF2, so their agreement shows little. RPBE has no dispersion, so it binds large fragments too weakly, to the slab and to each other. A star marks what is adsorbed. Energies are electronic, with no zero-point energy unless they say so. PET-MAD ran with D3 dispersion. A covered cell keeps its whole layer, and no barrier to getting through that is counted. Against 15 barriers of small molecules on Ru, Rh, Ir and NiAl, derived from measurements (three are those of functionals that match molecular beams, one of them RPBE), the mean absolute error was 0.41 eV (46% of the mean size) in rev-vdW-DF2, 0.50 (55%) in r²SCAN+rVV10, 0.35 (39%) in optB88-vdW and 0.16 (18%) in RPBE. On average rev-vdW-DF2 put the 7 from the gas 0.56 eV (77%) too low, the 5 splittings on the surface 0.29 eV (31%) too low and the 3 recombinations 0.28 eV (22%) too high. In rev-vdW-DF2, 29 differences between them of over 0.2 eV (0.87 on average) were 58% off, and 86% had the right sign. So rev-vdW-DF2 missed our pass mark (0.2 eV and 25%, with differences under 50% off and 85% right in sign). RPBE met it. Trends between faces are barely tested. No measured case had a halogen, a precursor or a large ligand, or was on Mo or a silicide. That check is of clean faces. Among spectators only two values were checked, water's binding among O on Ru and CO's barrier to burning among O on Rh (with 0.44 of a layer, against the measured 0.5), and the mean absolute error was 0.18 eV (20% of the mean size) in rev-vdW-DF2, 0.33 (37%) in r²SCAN+rVV10, 0.18 (21%) in optB88-vdW and 0.27 (30%) in RPBE. These are too few for a pass."], "members": [{"member": "none", "rev-vdW-DF2": -4.63, "r²SCAN+rVV10": -5.22, "optB88-vdW": -4.54, "RPBE": -2.5}, {"member": "C2H5*, 4 in the cell, or 3.9 a nm²", "note": "Its own record lists doubts.", "rev-vdW-DF2": -3.82, "r²SCAN+rVV10": -4.37, "optB88-vdW": -3.88, "RPBE": -0.7}, {"member": "CH3*, 4 in the cell, or 3.9 a nm²", "note": "Its own record lists doubts.", "rev-vdW-DF2": -4.11, "r²SCAN+rVV10": -4.66, "optB88-vdW": -4.18, "RPBE": -1.57}, {"member": "Cl*, 4 in the cell, or 3.9 a nm²", "note": "Its own record lists doubts. ", "rev-vdW-DF2": -3.86, "r²SCAN+rVV10": -4.43, "optB88-vdW": -3.78, "RPBE": -1.3}, {"member": "CO*, 8 in the cell, or 7.9 a nm²", "note": "Its own record lists doubts.", "rev-vdW-DF2": -2.25, "r²SCAN+rVV10": -2.82, "optB88-vdW": -1.84, "RPBE": 2.1}, {"member": "NH*, 8 in the cell, or 7.9 a nm²", "note": "Its own record lists doubts. ", "rev-vdW-DF2": -3.03, "r²SCAN+rVV10": -3.66, "optB88-vdW": -2.93, "RPBE": 0.02}, {"member": "O*, 8 in the cell, or 7.9 a nm²", "note": "Its own record lists doubts.", "rev-vdW-DF2": -2.34, "r²SCAN+rVV10": -2.89, "optB88-vdW": -2.24, "RPBE": 0.18}, {"member": "H*, 10 in the cell, or 9.8 a nm²", "note": "Its own record lists doubts.", "rev-vdW-DF2": -3.5, "r²SCAN+rVV10": -4.0, "optB88-vdW": -3.46, "RPBE": -1.36}, {"member": "Si*, 12 in the cell, or 11.8 a nm²", "note": "Its own record lists doubts. ", "rev-vdW-DF2": -2.42, "r²SCAN+rVV10": -2.91, "optB88-vdW": -2.39, "RPBE": -0.81}, {"member": "Al*, 14 in the cell, or 13.8 a nm²", "note": "On the lowest proposed path DFT couldn't converge this step's saddle, so the barrier is only an estimate, which may be too high or too low. Its own record lists doubts.", "r²SCAN+rVV10": -2.56, "optB88-vdW": -2.36, "RPBE": -0.79}, {"member": "Zn*, 16 in the cell, or 15.7 a nm²", "note": "Its own record lists doubts.", "rev-vdW-DF2": -1.05, "r²SCAN+rVV10": -1.58, "optB88-vdW": -1.16, "RPBE": 0.7}, {"member": "B*, 24 in the cell, or 23.6 a nm²", "note": "Its own record lists doubts. ", "rev-vdW-DF2": -2.1, "r²SCAN+rVV10": -2.16, "optB88-vdW": -2.12, "RPBE": -0.3}]}]}